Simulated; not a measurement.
{"material": "amorphous Al₃₈Nb₁₁Te₅₁ oxide", "family": "optical oxide films and glasses", "design": {"base": "Te", "second": "Al", "second_percent": 38, "third": "Nb", "third_percent": 11, "fourth": null, "fourth_percent": 0}, "nominal_atomic_percent": {"Al": 13.26, "Nb": 3.84, "O": 65.1, "Te": 17.8}, "method": "One cell of this glass, which learned potentials quenched from the melt and DFT then relaxed. One cell's values scatter about the glass's. Springs kept the hot anions from pairing. So fast a quench leaves more disorder than a real glass has, and the composition may really crystallise or unmix. VASP then calculated the cells in r²SCAN+rVV10 at one k-point, without spin. A cell counts as relaxed if no force is over 0.15 eV/Å. A learned potential proposes how the ions follow a strain or a field, and directions in which it slides are pinned. That can leave one cell's modulus a fifth too high. The moduli are Voigt's averages, an upper bound. Neighbours are counted within 1.32 times the cation's usual distance to its three nearest anions, and their means are over the cations. The mean bond length averages each kind of bond's median. The formation energy is from the elements' crystals and molecules, whose runs had their own cutoff and k-meshes, with no correction. The electrons' responses are plain r²SCAN's. The spectrum is of independent electrons on a finer mesh, with the empty bands raised by HSE06's shift. Tauc's line is fitted where α is 30,000 to 200,000 per cm, and no gap is given where it ends well below the cells' lowest transitions. The index is at 633 nm, from ε∞ in a finite field, with that spectrum's dispersion.", "check_against_measurements": {"summary": "Against measurements on dense films and bulk glasses of oxides and oxynitrides, this method's mean error, and its root-mean-square error in a change, were: density 1% low and 5% (45 cases); Young's modulus 18% low and 21% (29 cases); index 1% high and 3% (34 cases); dielectric constant κ 3% low and 37% (76 cases); Tauc gap 13% low and 23% (31 cases, and 1 with no value). Over amorphous materials of all sorts, they were 1% high and 2% for 50 bond lengths, and 1% high and 13% for 53 coordination numbers. No formation energy or thermal conductivity was compared.", "properties": {"density": {"bar": "met", "least_change_taken_as_resolved": "12%"}, "Young's modulus": {"bar": "missed, with an error in a change of 21% (23% among films), against a bar of 11% and 64% for predicting no change", "least_change_taken_as_resolved": "26%"}, "refractive index": {"bar": "missed, with an error in a change of 4.1% among films, against a bar of 3.5% and 19% for predicting no change", "least_change_taken_as_resolved": "7%"}, "dielectric constant κ": {"bar": "missed, with an error in a change of 37% (45% among films), against a bar of 15% and 90% for predicting no change", "least_change_taken_as_resolved": "57%"}, "Tauc gap": {"bar": "missed, with an error in a change of 23%, against a bar of 9% and 39% for predicting no change", "least_change_taken_as_resolved": "26%"}, "mean bond length": {"bar": "missed, with an error in a change of 2.7% among films, against a bar of 2% and 22% for predicting no change", "least_change_taken_as_resolved": "4%"}, "mean coordination number": {"bar": "missed, with an error in a change of 13% (15% among films), against a bar of 10% and 69% for predicting no change", "least_change_taken_as_resolved": "17%"}}}, "atoms_in_the_cell": {"Al": 14, "Nb": 4, "O": 67, "Te": 18}, "density_g_per_cm3": 4.899, "youngs_modulus_gpa": 71.859, "mean_coordination": 4.417, "mean_bond_length_angstrom": 1.9, "formation_energy_ev_per_atom": -2.068, "static_dielectric_constant": 14.727, "refractive_index": 2.023, "tauc_gap_ev": 3.877, "bulk_modulus_gpa": 53.557, "shear_modulus_gpa": 28.15, "electronic_dielectric_constant": 3.911, "hse06_gap_between_levels_at_gamma_ev": 4.065, "failures": [], "structure_from_the_learned_potential": {"cubic_cell_side_angstrom": 11.092, "positions_angstrom": {"Al": [[9.988, 5.6, 6.05], [3.014, 7.024, 2.455], [9.461, 2.862, 5.179], [8.01, 5.541, 8.099], [4.077, 1.939, 4.887], [4.819, 8.927, 0.696], [4.893, 6.007, 0.348], [0.349, 8.498, 1.064], [7.849, 2.521, 9.105], [5.464, 4.319, 8.458], [4.192, 0.96, 1.671], [2.911, 8.86, 7.622], [8.608, 0.764, 6.676], [6.68, 0.232, 10.95]], "Nb": [[0.047, 11.022, 3.324], [0.718, 5.394, 0.669], [2.457, 10.601, 10.255], [4.988, 4.772, 3.737]], "O": [[3.599, 9.225, 10.549], [3.734, 1.27, 3.327], [9.569, 2.713, 9.494], [3.193, 0.821, 0.224], [0.16, 4.207, 5.537], [7.264, 8.608, 7.782], [5.662, 7.303, 10.463], [0.623, 5.022, 2.836], [7.833, 7.247, 1.053], [5.014, 2.522, 8.333], [3.766, 4.671, 7.948], [7.52, 10.484, 5.851], [10.664, 9.36, 4.813], [5.19, 4.523, 10.248], [5.642, 1.357, 5.42], [9.852, 8.257, 8.569], [6.142, 6.049, 7.797], [9.85, 6.401, 4.404], [3.186, 8.101, 3.817], [7.245, 3.963, 8.333], [10.162, 7.874, 2.379], [0.882, 1.156, 2.003], [8.557, 6.528, 6.745], [0.981, 9.869, 0.027], [8.704, 4.453, 5.103], [0.844, 0.663, 4.914], [1.462, 7.111, 1.635], [4.664, 8.651, 7.486], [3.122, 5.473, 0.112], [0.896, 1.377, 10.124], [1.413, 8.86, 8.678], [9.89, 4.833, 7.755], [9.385, 10.946, 3.12], [3.371, 5.448, 3.115], [5.99, 1.077, 1.423], [8.06, 10.703, 9.967], [0.133, 7.008, 6.212], [4.365, 7.405, 1.436], [0.908, 9.567, 2.537], [0.724, 4.541, 9.789], [4.429, 6.212, 5.598], [8.242, 1.581, 5.064], [5.281, 9.862, 4.485], [6.52, 5.641, 4.452], [2.257, 9.672, 6.142], [9.757, 0.668, 0.525], [5.914, 3.123, 3.214], [10.411, 2.589, 3.682], [8.15, 6.131, 9.736], [0.349, 7.193, 10.656], [4.055, 3.678, 5.011], [6.398, 9.66, 0.584], [1.727, 3.549, 0.895], [7.392, 1.274, 7.898], [10.139, 5.061, 0.822], [9.724, 9.096, 0.376], [7.752, 7.611, 3.63], [9.555, 10.543, 7.394], [4.361, 2.883, 1.044], [2.916, 10.757, 8.344], [5.407, 0.134, 9.702], [2.595, 7.062, 7.493], [4.116, 10.152, 1.96], [9.79, 2.196, 6.822], [5.647, 5.112, 1.744], [7.089, 2.039, 10.583], [3.04, 1.365, 6.199]], "Te": [[6.342, 3.106, 1.255], [10.955, 3.359, 8.387], [1.584, 0.287, 6.687], [8.983, 8.758, 6.834], [0.959, 3.552, 3.9], [0.017, 2.089, 0.566], [6.818, 0.319, 4.36], [5.924, 7.572, 6.609], [8.421, 8.727, 2.159], [8.221, 5.68, 3.54], [3.26, 3.643, 10.65], [7.489, 7.808, 10.286], [0.251, 7.711, 4.307], [2.943, 5.491, 6.499], [5.436, 0.747, 7.947], [0.433, 7.237, 8.719], [3.511, 9.964, 3.817], [9.898, 10.522, 10.151]]}}, "structure_relaxed_by_dft": {"cubic_cell_side_angstrom": 11.176, "positions_angstrom": {"Al": [[10.058, 5.641, 6.106], [3.015, 7.074, 2.463], [9.416, 2.854, 5.214], [8.073, 5.598, 8.164], [4.097, 1.956, 4.887], [4.86, 8.991, 0.704], [4.903, 6.056, 0.348], [0.35, 8.541, 1.074], [7.909, 2.546, 9.181], [5.52, 4.381, 8.552], [4.216, 0.932, 1.683], [2.968, 8.941, 7.676], [8.635, 0.772, 6.723], [6.724, 0.243, 11.03]], "Nb": [[0.072, 11.065, 3.369], [0.706, 5.418, 0.685], [2.459, 10.662, 10.332], [5.02, 4.814, 3.735]], "O": [[3.644, 9.321, 10.645], [3.762, 1.266, 3.332], [9.641, 2.708, 9.539], [3.215, 0.763, 0.252], [0.229, 4.367, 5.578], [7.354, 8.672, 7.844], [5.72, 7.358, 10.574], [0.589, 4.967, 2.795], [7.896, 7.327, 1.033], [5.068, 2.574, 8.419], [3.845, 4.769, 8.006], [7.551, 10.571, 5.903], [10.793, 9.401, 4.834], [5.227, 4.576, 10.343], [5.649, 1.332, 5.425], [9.981, 8.34, 8.63], [6.217, 6.119, 7.862], [9.914, 6.442, 4.444], [3.193, 8.175, 3.81], [7.307, 4.017, 8.442], [10.239, 7.909, 2.375], [0.875, 1.214, 2.095], [8.632, 6.583, 6.806], [0.996, 9.888, 0.012], [8.779, 4.5, 5.161], [0.845, 0.63, 4.978], [1.451, 7.136, 1.649], [4.729, 8.688, 7.549], [3.133, 5.503, 0.086], [0.925, 1.341, 10.258], [1.471, 8.911, 8.76], [9.951, 4.868, 7.817], [9.494, 11.014, 3.17], [3.38, 5.518, 3.173], [6.008, 1.105, 1.405], [8.15, 10.823, 10.092], [0.103, 7.091, 6.266], [4.346, 7.463, 1.414], [0.899, 9.636, 2.514], [0.682, 4.546, 9.842], [4.513, 6.269, 5.651], [8.213, 1.583, 5.092], [5.297, 9.901, 4.536], [6.596, 5.647, 4.444], [2.292, 9.764, 6.204], [9.92, 0.629, 0.576], [5.92, 3.146, 3.185], [10.454, 2.65, 3.785], [8.217, 6.23, 9.794], [0.365, 7.232, 10.724], [4.112, 3.7, 5.003], [6.434, 9.746, 0.565], [1.741, 3.565, 0.832], [7.426, 1.303, 7.963], [10.197, 5.151, 0.774], [9.798, 9.154, 0.363], [7.845, 7.62, 3.615], [9.578, 10.627, 7.454], [4.363, 2.9, 1.009], [2.965, 10.831, 8.409], [5.457, 0.173, 9.769], [2.633, 7.144, 7.488], [4.188, 10.21, 1.997], [9.813, 2.21, 6.83], [5.617, 5.157, 1.757], [7.152, 2.046, 10.657], [3.055, 1.385, 6.208]], "Te": [[6.33, 3.124, 1.232], [11.015, 3.41, 8.465], [1.627, 0.294, 6.727], [9.064, 8.837, 6.922], [0.917, 3.586, 3.978], [0.063, 2.077, 0.602], [6.831, 0.285, 4.41], [5.995, 7.629, 6.669], [8.521, 8.753, 2.17], [8.303, 5.698, 3.577], [3.275, 3.682, 10.713], [7.529, 7.876, 10.371], [0.245, 7.725, 4.388], [3.023, 5.566, 6.551], [5.475, 0.803, 8.031], [0.463, 7.316, 8.803], [3.549, 10.023, 3.833], [9.976, 10.61, 10.272]]}}, "run_times": ["melt and quench on the learned potential PET-MAD-S 1.6 (with VASP's single points, to correct its pressure), 6 runs (97 to 103 atoms): 7,040 to 8,413 s each on 4 vCPUs (AMD EPYC).", "r²SCAN+rVV10 relaxation in VASP, 6 runs (97 to 103 atoms): 394 to 652 s each on 16 vCPUs (AMD EPYC, Intel Xeon).", "r²SCAN response to a field in VASP, 4 runs (98 to 103 atoms): 897 to 2,662 s each on 16 vCPUs (AMD EPYC, Intel Xeon).", "r²SCAN+rVV10 force constants in VASP, 4 runs (98 to 103 atoms): 694 to 852 s each on 16 vCPUs (AMD EPYC).", "r²SCAN+rVV10 elastic constants in VASP, 6 runs (97 to 103 atoms): 616 to 1,118 s each on 16 vCPUs (AMD EPYC, Intel Xeon).", "HSE06 levels in VASP, 4 runs (98 to 103 atoms): 165 to 258 s each on 16 vCPUs (AMD EPYC, Intel Xeon).", "r²SCAN optical spectrum in VASP, 4 runs (98 to 103 atoms): 518 to 985 s each on 16 vCPUs (AMD EPYC, Intel Xeon)."]}